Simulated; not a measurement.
{"formula": "YZrCu4", "space_group": "P4/mmm", "property": "magnetic moments under pressure", "method": {"name": "r²SCAN, from cells of slightly less and more volume with the shape and atoms relaxed, at 0 K", "program": "dft", "known_error": "In our tests of r²SCAN on three strongly magnetic metals, the net moment's fall with pressure was within 12% of the measured one in two of them, but three times too small in YFe₂, and in 29 crystals whose d ln m/d ln V was 1 or more, another meta-GGA found no magnetic order in half, and typically differed by a factor of two in the rest."}, "notes": ["The remaining notes are on the crystal's structure and ground state.", "r²SCAN can give a metal moments that are too large, or that the real one lacks, and can choose the wrong order."], "caution": "The crystal's structure or ground state is in some doubt; see the notes after the results.", "values": {"log_moment_slope_with_log_volume": 0.24, "hydrostatic_bulk_modulus_GPa": 109}, "structure": {"cell": {"a": 3.355, "c": 8.683}, "sites": [["Y", "1a", 0, 0, 0], ["Zr", "1d", 0.5, 0.5, 0.5], ["Cu", "2g", 0, 0, 0.3298], ["Cu", "2h", 0.5, 0.5, 0.1936]], "relaxed_in": "r²SCAN", "starting_structure": "a calculated one from the Open Quantum Materials Database"}, "ground_state": {"method": "r²SCAN", "program": "dft", "energy_above_hull_meV_per_atom": 87, "magnetic_order": "antiferromagnetic", "kind_of_order_is_decided_in_this_method": false}, "notes_on_the_results": {"notes": ["With 2% less and more volume (steps of 0.02 in ln V), and the shape and atoms relaxed, in the same magnetic order, the pressure changes by +2.28 and −2.09 GPa, which is a bulk modulus of 109 GPa. Each 1% of volume changes a by 0.39% and c by 0.23%.", "The integral of the spin density's size, which is 0.08 μB per atom, changes by −0.43% when squeezed and by +0.52% when stretched, so d ln m/d ln V is 0.24.", "The remaining notes are on the crystal's structure and ground state.", "The magnetic order is undecided, since the lowest states are too close to rank with confidence."]}, "run_times": {"this_property": ["r²SCAN relaxation in a fixed cell, 5 runs (12 atoms, 484 k-points, spin-polarised): from 31 s to 72 s (both of those: 3 steps) on 16 vCPUs, summing to 4.1 min."]}}